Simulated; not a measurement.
{"formula": "SrPt2GaGe", "space_group": "P4/nmm", "property": "orbital make-up of the electronic states", "method": {"name": "r²SCAN, with Löwdin's projections of the states", "program": "our DFT code", "known_error": "In our tests on 61 crystals, our DFT code and VASP agreed within 0.05 eV on a centre and 1 point on a share nine times in ten, but another choice of orbitals often changes a share by 10 to 60% of itself, and typically moves a centre by 0.1 eV, or by 0.3 for an early metal's d and 0.7 for a metal's p."}, "notes": ["Our DFT code projects the states on free atoms' orbitals, made orthogonal by Löwdin's method, and our own script averages over energy, so counts and shares are approximate.", "A shell's centre is the mean energy of the middle 80% of its filled states, over all its element's atoms, and its marks are the means around their 10% and 90% points. Its count includes its share of the bonds, so a formally empty shell has one too.", "Energies are from the Fermi level, and states are counted down to −12 eV, or −17 for Ga 4s, Ga 4p, Ge 4s and Ge 4p. A shell may have gaps between its marks, so its centre is a mean and needn't be a level. Weight in a distant band can pull a mark far out, and the centre too.", "Densities of states are of both spins, and are converged to about 5%, except beside narrow peaks and in dips. Those at the Fermi level are averaged over about 0.1 eV, so beside a steep edge they take in its tail.", "The rest of the states lies in shells that aren't named, such as most elements' outer s, or in no orbital, as between the atoms. Most metals' empty p shells aren't projected on, so their neighbours' counts and shares take in part of that weight.", "The empty d shell of Sr is projected on for the shares, and not for the counts.", "The d shell of Sr is wide enough to take in part of the neighbours' states, so its weight at the Fermi level can be too high.", "These states are calculated without spin–orbit coupling, which would split Pt 5d."], "values": {"filled_shells": {"Pt 5d": {"electrons_per_atom": 9.1, "centre_eV": -3.65, "lower_mark_eV": -5.4, "upper_mark_eV": -2.0}, "Ga 4s": {"electrons_per_atom": 1.3, "centre_eV": -6.55, "lower_mark_eV": -9.1, "upper_mark_eV": -1.5}, "Ga 4p": {"electrons_per_atom": 2.2, "centre_eV": -3.38, "lower_mark_eV": -7.3, "upper_mark_eV": -0.3}, "Ge 4s": {"electrons_per_atom": 1.5, "centre_eV": -9.22, "lower_mark_eV": -10.7, "upper_mark_eV": -2.4}, "Ge 4p": {"electrons_per_atom": 3.0, "centre_eV": -3.89, "lower_mark_eV": -6.0, "upper_mark_eV": -0.6}}, "states_at_the_fermi_level_per_eV_per_atom": 0.54, "mean_states_per_eV_per_atom_in_ranges_from_the_fermi_level": {"−1.5 to 0 eV": 0.42, "−0.3 to 0 eV": 0.55, "0 to 0.3 eV": 0.53, "0 to 1.5 eV": 0.41}, "shares_at_the_fermi_level_percent": {"Pt 5d": 27, "Ga 4p": 24, "Sr 4d": 18, "Ge 4p": 18, "Ge 4s": 3, "Ga 4s": 2, "the rest": 9}, "states_at_the_fermi_level_per_eV_per_atom_of_its_element": {"Sr 4d": 0.48, "Pt 5d": 0.37, "Ga 4s": 0.05, "Ga 4p": 0.63, "Ge 4s": 0.075, "Ge 4p": 0.47}}, "structure": {"origin_choice": 2, "cell": {"a": 4.369, "c": 10.325}, "sites": [["Sr", "2c", 0.25, 0.25, 0.2492], ["Pt", "2a", 0.75, 0.25, 0], ["Pt", "2c", 0.25, 0.25, 0.6306], ["Ga", "2b", 0.75, 0.25, 0.5], ["Ge", "2c", 0.25, 0.25, 0.875]], "relaxed_in": "r²SCAN", "starting_structure": "a calculated one from the Open Quantum Materials Database"}, "ground_state": {"method": "r²SCAN", "program": "our DFT code", "energy_above_hull_meV_per_atom": 0, "magnetic_order": "none"}, "notes_on_the_results": {"notes": ["Within 1.5 eV of the Fermi level the density of states, per eV and atom and averaged over about 0.1 eV, is highest (0.59) at −0.40 eV. It stays above half of that from −0.88 to +1.33 eV. Within 1.5 eV of the Fermi level it is lowest (0.27) at −1.00 eV."]}, "run_times": {"this_property": ["Our DFT code, r²SCAN single point with density of states, 2 runs (10 atoms, 256 k-points, 1,575-point k-mesh for the density of states): 11 to 14 s each on 16 vCPUs (AMD EPYC).", "Of these, the runs added for the analysis of the shells (methods run: r²SCAN) used 3.7 vCPU-minutes.", "Of these, the runs added for the analysis of the Fermi level (methods run: r²SCAN) used 2.9 vCPU-minutes.", "A calculation may also rest on runs that weren't added for it."]}}